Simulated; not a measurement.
{"formula": "Tl2ZnCl2F2", "space_group": "C2/m", "property": "refractive index and optical absorption", "method": {"name": "r²SCAN+rVV10 by independent particles, moved to HSE06's gap, without excitons, local fields, phonons or spin–orbit coupling", "program": "dft", "known_error": "In our tests on 54 crystals with direct gaps over 1.2 eV, it missed the refractive index measured below the gap by 3% on average, while Abbe numbers were about a quarter too high, and absorption near the edge was often only half the measured."}, "notes": ["Local fields would lower the index and the absorption most for light polarised perpendicular to its layers. In our tests on four layered semiconductors, that index less the one within the layers was 0.2 to 0.6 too high, so a large birefringence may be half the real one, and a small one many times too small or of the wrong sign. If p, d or f levels of Tl form a band edge, spin–orbit coupling mixes them, which can shrink the spread between polarisations.", "The onsets share the error of HSE06's gap. In our tests on ten halides of Tl or Pb, HSE06 without spin–orbit coupling missed the measured gap by 0.3 eV on average, either way.", "In our tests on five halides of Tl or Pb, HSE06's gap with the coupling was 0.4 to 1.0 eV narrower than the measured one.", "Coordinates of k are in the reciprocal axes of the conventional cell.", "The remaining notes are on the crystal's structure and ground state.", "Without spin–orbit coupling, the gap in r²SCAN+rVV10 of a halide of Tl or Pb is typically about 10% too narrow.", "With spin–orbit coupling a gap in r²SCAN+rVV10 is usually too narrow, so it needn't be nearer the real one than the gap without."], "caution": "Some of these results are doubtful; see the notes after them.", "values": {"refractive_index_at_long_wavelengths": 1.97, "electronic_permittivity": 3.9, "refractive_index_at_589_nm": 2.03, "refractive_index_at_589_nm_by_polarisation": {"nearly perpendicular to the ab plane": 2.0, "at 7° from a": 2.04, "along b": 2.05}, "birefringence_at_long_wavelengths": 0.038, "birefringence_at_589_nm": 0.046, "abbe_number": 25, "onset_of_direct_absorption_at_1_per_μm_eV": 4.62, "onset_above_band_gap_eV": 0.17, "onset_of_direct_absorption_at_10_per_μm_eV": 4.94, "direct_absorption_at_589_nm_per_μm": 0, "efficiency_of_an_ideal_solar_cell_0.5_μm_thick_by_direct_absorption_percent": 0.0}, "structure": {"cell": {"a": 12.24, "b": 3.692, "c": 7.612, "beta": 120.17}, "sites": [["Tl", "4i", 0.173, 0, 0.7102], ["Zn", "2a", 0, 0, 0], ["Cl", "4i", 0.447, 0, 0.7437], ["F", "4i", 0.1738, 0, 0.0561]], "relaxed_in": "r²SCAN+rVV10", "starting_structure": "a calculated one from the Alexandria database"}, "ground_state": {"method": "r²SCAN+rVV10", "program": "dft", "energy_above_hull_meV_per_atom": 36, "magnetic_order": "none"}, "notes_on_the_results": {"notes": ["Every transition is moved up by 0.64 eV, which makes the least direct gap 4.56 eV, as in HSE06. The band gap in HSE06 is 4.45 eV, and without phonons nothing is absorbed between the two.", "The transition across r²SCAN+rVV10's least direct gap, at a point near k = (0.83, 0, −0.69), is allowed: its Kane energy 2|p|²/m is 1.23 eV, as a mean over polarisations.", "Some polarisation reaches 1 per μm at 4.57 eV, and at 4.91 eV all of them do, a spread of 0.34 eV. The first polarisation lies at 47° from c and the last along b, 90° apart.", "Up to 12 eV, the mean ε₂, smoothed by 0.1 eV, has peaks of 4.7 at 5.5 eV and 6.1 at 7.1 eV.", "Spin–orbit coupling, which is left out, narrows the least direct gap by 0.15 eV, and may move the onsets by as much."]}, "run_times": {"this_property": ["HSE06 single point with band energies (7 atoms, 45 k-points, bands at 12 k-points): 5 s on 16 vCPUs (AMD EPYC).", "r²SCAN+rVV10 single point with independent-particle optics (7 atoms, 120 k-points, 60-point k-mesh for the optics, 62 bands, k·p interpolation between the k-points): 47 s on 4 vCPUs (Intel Xeon).", "r²SCAN+rVV10 single point with independent-particle optics (7 atoms, 120 k-points, 1 k-point for the optics, 16 empty bands): 23 s on 4 vCPUs (Intel Xeon).", "Together these used 6.0 vCPU-minutes."]}}